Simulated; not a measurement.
{"material": "amorphous Hf₄₄Al₂₉Si₁₇Zr₁₀ oxynitride with 19% N", "nominal_atomic_percent": {"Al": 10.76, "Hf": 16.33, "N": 11.95, "O": 50.93, "Si": 6.31, "Zr": 3.71}, "how_its_cells_were_made": "The learned potential PET-MAD-S 1.6 cooled 6 melts of about 99 atoms (starting temperature 4000 to 4500 K) at 89 to 99 K/ps, with its pressure corrected to DFT's, to 45% of their starting temperature, and then to 300 K in a few ps. VASP, in r²SCAN+rVV10 without spin, then relaxed each glass's atoms and volume at 0 K. Springs kept the hot anions from pairing. So fast a quench leaves more disorder than a real glass has, and the composition may really crystallise or unmix.", "cell": "Number 2 of 6. One cell's values scatter about the glass's.", "atoms_in_the_cell": {"Al": 11, "Hf": 16, "N": 11, "O": 50, "Si": 6, "Zr": 3}, "structure": {"method": "A learned potential's quench, last relaxed in r²SCAN+rVV10 by our DFT code.", "cubic_cell_side_angstrom": 10.634, "positions_angstrom": {"Al": [[1.0, 10.01, 7.7], [3.98, 2.76, 4.72], [4.89, 8.15, 3.86], [9.5, 3.45, 5.76], [0.92, 2.03, 3.83], [3.16, 5.58, 3.34], [10.54, 5.54, 4.04], [2.31, 2.67, 10.04], [9.37, 6.68, 6.9], [3.76, 0.47, 1.49], [8.91, 9.64, 7.58]], "Hf": [[6.97, 4.0, 7.94], [10.57, 4.34, 9.1], [1.4, 2.27, 7.09], [2.48, 10.31, 4.57], [4.68, 3.31, 1.24], [7.61, 4.05, 0.47], [6.49, 7.03, 1.05], [4.03, 8.97, 9.55], [6.66, 6.36, 5.83], [0.53, 9.33, 2.29], [1.83, 7.05, 5.6], [0.82, 7.7, 9.3], [9.3, 10.47, 4.55], [5.8, 9.31, 6.34], [9.2, 9.74, 10.48], [6.8, 7.68, 8.74]], "N": [[10.43, 0.28, 1.09], [0.67, 5.71, 0.07], [8.01, 8.05, 7.06], [4.29, 4.06, 3.36], [5.53, 9.66, 8.38], [5.25, 7.39, 7.2], [5.94, 1.93, 7.6], [10.19, 9.18, 8.78], [10.48, 8.16, 0.62], [6.22, 2.55, 10.63], [5.84, 2.55, 4.83]], "O": [[10.03, 10.15, 6.36], [10.44, 6.61, 5.51], [6.6, 5.4, 4.09], [0.52, 2.73, 2.36], [9.42, 4.3, 4.29], [8.59, 5.92, 0.93], [2.84, 6.71, 9.65], [0.63, 1.06, 8.3], [0.15, 2.23, 5.37], [7.72, 8.19, 10.47], [2.64, 10.08, 2.36], [2.87, 6.28, 1.75], [3.49, 2.79, 6.46], [0.5, 2.72, 10.47], [10.47, 3.79, 7.18], [2.66, 1.76, 4.15], [7.18, 0.18, 5.86], [3.11, 1.95, 0.83], [6.39, 8.09, 4.8], [8.04, 2.7, 6.44], [5.09, 1.35, 2.28], [6.77, 3.43, 2.44], [1.55, 8.59, 4.23], [4.36, 9.6, 4.87], [7.42, 0.07, 0.62], [10.26, 6.29, 8.36], [8.06, 0.02, 8.77], [5.53, 8.13, 2.27], [8.29, 1.23, 3.65], [8.59, 3.82, 9.31], [3.75, 6.91, 4.35], [4.78, 3.93, 8.66], [1.66, 5.31, 4.24], [8.84, 2.55, 1.15], [3.38, 1.72, 8.83], [1.43, 8.21, 7.16], [2.14, 9.38, 9.21], [2.09, 0.22, 6.42], [4.62, 10.35, 0.15], [6.79, 5.71, 9.05], [5.63, 4.84, 6.61], [10.49, 6.53, 2.65], [8.21, 5.32, 6.69], [9.42, 9.06, 3.28], [1.81, 3.68, 8.62], [0.52, 0.29, 3.8], [2.74, 5.75, 6.81], [3.1, 4.26, 0.17], [5.85, 5.15, 0.97], [5.23, 7.47, 10.19]], "Si": [[10.15, 6.53, 1.1], [4.36, 2.56, 7.86], [6.0, 3.94, 3.8], [6.73, 1.78, 6.05], [10.41, 1.99, 1.12], [2.38, 5.73, 0.33]], "Zr": [[4.19, 5.8, 8.0], [7.16, 1.39, 2.07], [6.3, 0.65, 9.58]]}}, "density": {"method": "The volume that VASP's r²SCAN+rVV10 gave after the learned potential's quench.", "known_error": "It was 4% from the measured density (root mean square) in 45 oxide glasses and dense films.", "g_per_cm3": 6.28}, "thermal_conductivity": {"method": "Calculated by the harmonic theory of Allen and Feldman, in r²SCAN+rVV10 without spin, by our plane-wave PAW DFT code. That relaxed the cell's atoms again at its volume, to 0.003 eV/Å, and found its force constants by perturbation theory, at 500 eV and Γ. They were interpolated to 4×4×4 wavevectors, with the long-ranged forces of the Born charges. A mode's diffusivity sums its couplings to the others by the heat flux, and we gave that sum's delta function a Gaussian's standard deviation of 1.3 meV, which is four spacings of the lower half of the modes. The modes have Bose–Einstein statistics, and the structure is frozen at every temperature. Anharmonicity, the long free paths of sound waves, any electrons' heat and a film's interfaces are left out.", "known_error": "It usually reads low, and it failed its check on films. For about 55 bulk oxide glasses at room temperature, it gave a median 0.8 of the measured value, and 0.65 to 1.1 for eight in ten. About a quarter of those were measured as diffusivities, which we multiplied by our own heat capacities. For 19 oxide and nitride films the median was 0.8 too, but that range was 0.5 to 1.6, and it predicted the changes between one laboratory's films no better than assuming none. In–Zn and In–Ga–Zn oxides read 0.45 to 0.75, and no oxide of Hf or Zr could be checked. Other temperatures are nearly unchecked, and the cold values can be much lower still, as Si₃N₄'s was at 100 K.", "at_300_k_w_per_m_k": 0.73, "along_x_y_and_z_at_300_k_w_per_m_k": [0.778, 0.669, 0.743], "by_temperature_w_per_m_k": {"100 K": 0.319, "150 K": 0.464, "200 K": 0.578, "250 K": 0.665, "300 K": 0.73, "400 K": 0.815, "500 K": 0.865, "600 K": 0.896}}, "dielectric_response": {"method": "Perturbation theory in r²SCAN+rVV10 by our DFT code, on a shifted 2×2×2 mesh, with the ions' part from the harmonic modes at Γ. One soft mode can dominate that part in a cell.", "known_error": "These weren't themselves checked against measurements. In 356 oxide cells both constants were a median 2% above those of a method in VASP, whose static constant erred by about 25% against measured oxides. That one was 1.6 to 1.8 times too high for five of nine films with much La or Zr, and only 0.4 to 0.6 of the four highest measured constants, those of Nb₂O₅, SrTa₂O₆, LaLuO₃ and a bismuth borate.", "electronic_dielectric_constant": 3.92, "static_dielectric_constant": 13.4, "mean_born_charges_e": {"Al": 2.93, "Hf": 4.56, "N": -2.7, "O": -2.2, "Si": 3.39, "Zr": 4.68}}, "run_times": ["r²SCAN+rVV10 relaxation, perturbation theory with a field and Allen–Feldman sums in our DFT code (97 atoms): 614 s on 16 vCPUs (AMD EPYC)."]}